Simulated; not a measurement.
{"property": "hyperfine couplings of a paramagnetic defect, as ESR and ENDOR would see them", "host": "4H-SiC", "formula": "SiC", "defect": "C on a site of Si next to S on a site of C", "symbol": "C_Si–S_C", "charge": 1, "spin_S": "1/2", "lies_on": "the hexagonal site of C and the quasi-cubic site of Si", "method": "Every coupling is calculated by DFT, and not measured, in the plane-wave PAW program VASP 6.6.1 (a patched build), with the tensors as in Szász, Hornos, Marsman and Gali (Phys. Rev. B 88, 075202). Each is under its method's name: the screened hybrid HSE06; DD-PBE0, an unscreened hybrid with a share of 1/ε∞ = 0.151 of exact exchange (with ε∞ from r²SCAN in our DFT code); the meta-GGA r²SCAN; or the GGA PBEsol. With less exact exchange a trapped carrier tends to spread further. The cell has 160 sites, on r²SCAN's lattice from our DFT code, with the Γ point alone, a cutoff of 400 eV and the PAW files C, S_GW and Si_GW. The starting structure and the spin came from an earlier search over sites, shapes and spins, in r²SCAN and HSE06 in our DFT code. HSE06 relaxed it at that spin, aiming at forces under 0.05 eV/Å. Each method was then made self-consistent at that one structure and spin, from HSE06's orbitals. To show the one k-point's error, which is probably smaller in the hybrids, PBEsol was also run on a 2×2×2 Monkhorst–Pack mesh. The contact term includes VASP's perturbative term for the core's polarisation at C, which VASP finds with a GGA's potential in every method. It leaves out the frozen core's polarisation at S and Si. The calculation is scalar-relativistic, with no spin–orbit coupling, and so has no g shift and no orbital term. It has no vibrations either. Nuclear spins, moments and abundances are from EasySpin's table, after Stone (IAEA INDC(NDS)-0658 and 0650).", "lab_check": "For nuclei other than transition-metal guests' own, the method passed its check against 73 measured couplings of 45 centres: HSE06's median error in a coupling's size was 7%, with 65 within 30%. DD-PBE0's was 7%, r²SCAN's 10% and PBEsol's 19%. HSE06's median error in 16 measured quadrupole couplings' sizes was 8%, and 58 of 71 centres had the point group of their source's model. Signs weren't checked, and many of the measured values were read from abstracts or from others' tables. Another 8 measured centres have no finished calculation.", "known_error": "In tests in HSE06 on a few centres, the largest coupling of the atom with the most spin changed by up to 7% in a cell twice as large (5 centres, in SiC, AlN, Si₃N₄ and HfO₂), by up to 3% with a higher cutoff and finer grids (9 centres), and by under 1% when relaxed further (10). In the first two of those tests, weaker couplings changed by up to 11% and 6%. All of those were at the Γ point. For five more centres in smaller cells of InGaZnO₄, In₂O₃ and ZnO, three of them at a mean-value point, the higher cutoff and finer grids changed none by over 4%. In narrower gaps the spin reaches further, and the errors are larger: for Se⁺ in Si, in PBEsol, 512 sites on a mesh changed the nearest Si's coupling by about 20%, and a weaker one by over a factor of two. Each PAW file was tested on a few small radicals or free ions, against all-electron X2C in PySCF in the same functional, with the coupling's operator by our own code. Each isotope below has VASP's error in a for the worst test with s-like spin, and for the worst with pure p or d spin, whose a comes from polarisation alone, where there was such a test. Those errors are percentages of the all-electron HSE06 value, and a positive one lies on the side away from zero. With p or d spin, much of r²SCAN's and PBEsol's difference from HSE06 in a is this error in the core's treatment, so b and the atoms' spins compare the functionals more fairly. The field gradients weren't tested in that way. Quadrupole couplings of B, Zn, Ga, Ge and In may be somewhat off. Searching 61 defects again, with three times the random moves, found a lower state at 7 of their 183 stable charges (4%).", "definitions": "Couplings are for H = S·A·I, with the state's whole spin S, and include the sign of the isotope's magnetic moment. The isotropic part a is the contact term. The axial part b is half of the dipolar principal value of largest size, so an axial tensor has a + 2b along its axis and a − b across it. At g = 2, 28.0 MHz splits a line by 1 mT. Vzz is the electric field gradient's principal value of largest size, and η is |Vxx − Vyy|/|Vzz|. In the methods other than HSE06, b and Vzz are from the principal values whose axes lie nearest to HSE06's. An atom's spin is the net spin, in electrons, of all the space that is nearer to it than to any other atom, so a vacancy's is shared among its neighbours. The parts by angular momentum are those within its PAW sphere, which misses much of a diffuse orbital and can take in some of a neighbour's. Places are in Å from the defect's middle. They and the axes are in the Cartesian frame of the primitive cell below. A small v is a vacancy.", "structure_in_HSE06": {"in_words": "One S lies on a 4-fold site of C, with 3 Si at 2.13 to 2.15 Å and 1 C at 2.45 Å. One C lies 0.60 Å from a 4-fold site of Si, with 3 C at 1.56 to 1.58 Å. Those two atoms are 2.45 Å apart.", "atoms_as_element_x_y_z_spin": ["S 0.00 -1.15 -0.41 0.04", "C 0.00 1.15 0.41 0.56", "C -1.35 1.47 -0.31 0.01", "C 1.36 1.47 -0.31 0.01", "C 0.00 0.69 1.91 0.01", "Si 1.72 -2.22 0.27 0.01", "Si -1.72 -2.22 0.27 0.01", "Si 0.00 -1.21 -2.55 0.00", "Si -1.51 3.27 0.23 0.03", "Si 1.52 3.29 0.22 0.03", "Si 0.00 2.41 2.72 0.03"]}, "spin_on_all_atoms_by_element": {"HSE06": {"C": 0.71, "S": 0.04, "Si": 0.25}, "DD-PBE0": {"C": 0.69, "S": 0.04, "Si": 0.26}, "r²SCAN": {"C": 0.7, "S": 0.04, "Si": 0.25}, "PBEsol": {"C": 0.66, "S": 0.04, "Si": 0.3}, "PBEsol on the mesh": {"C": 0.68, "S": 0.04, "Si": 0.28}}, "isotopes": {"¹³C": {"I": "1/2", "γ/2π_MHz/T": 10.708, "natural_abundance_percent": 1.07, "tests_on_radicals": {"with s-like spin": {"all_electron_a_in_HSE06_MHz": 288, "VASP's_error_percent": {"HSE06": 1, "r²SCAN": 9, "PBEsol": 5}}, "with pure p spin": {"all_electron_a_in_HSE06_MHz": 83.2, "VASP's_error_percent": {"HSE06": 5, "r²SCAN": 40, "PBEsol": 19}}, "VASP's_error_in_b_in_HSE06_percent": 3}}, "³³S": {"I": "3/2", "γ/2π_MHz/T": 3.272, "Q_barn": -0.0678, "natural_abundance_percent": 0.76, "tests_on_radicals": {"with s-like spin": {"all_electron_a_in_HSE06_MHz": 230, "VASP's_error_percent": {"HSE06": 1, "r²SCAN": -3, "PBEsol": 3}}, "with pure p spin": {"all_electron_a_in_HSE06_MHz": 34.3, "VASP's_error_percent": {"HSE06": -1, "r²SCAN": -18, "PBEsol": 18}}, "VASP's_error_in_b_in_HSE06_percent": 0}}, "²⁹Si": {"I": "1/2", "γ/2π_MHz/T": -8.465, "natural_abundance_percent": 4.6832, "tests_on_radicals": {"with s-like spin": {"all_electron_a_in_HSE06_MHz": -416, "VASP's_error_percent": {"HSE06": 1, "r²SCAN": -5, "PBEsol": 2}}, "with pure p spin": {"all_electron_a_in_HSE06_MHz": -145, "VASP's_error_percent": {"HSE06": 3, "r²SCAN": -15, "PBEsol": 8}}, "VASP's_error_in_b_in_HSE06_percent": -1}}}, "about_the_shells": "No symmetry was imposed on the runs. The approximate point group has those of the crystal's operations that keep the nearby atoms within 0.07 Å (0.2 Å in a flexible network, if its bonds match), and the main spins and their couplings within 15%, in HSE06 or on a mesh if one was run. Spins and tensors are averaged over it, since the supercell and its k-point often have less symmetry than the defect. Where they split like nuclei by more than that, the group found is too low. A shell is the nuclei of one element that lie about as far from the defect's middle and whose principal values match within about 5% of the largest, by symmetry or by chance. Its values are their mean, and its place, neighbours and axis are those of one of them. Only the defect's own atoms, those with the most spin and the most strongly coupled are given, and none that lies nearly as close to the defect's image in the next cell. The values are for one frozen structure, whose spin can be gathered on fewer atoms than ESR finds. A real centre that hops or tunnels between like distortions shows their average, and one on another of the host's sites may differ.", "approximate_point_group": "Cs", "shells": [{"nucleus": "¹³C", "count": 1, "role": "the defect's own and the one with the most spin in HSE06", "place_Å": "0.00 1.15 0.41", "neighbours": "3 C at 1.56 to 1.58 Å", "spin_on_each_atom": {"HSE06": 0.555, "DD-PBE0": 0.527, "r²SCAN": 0.564, "PBEsol": 0.449, "PBEsol on the mesh": 0.459}, "spin_in_its_sphere_in_HSE06": {"s": 0.026, "p": 0.326}, "isotropic_a_MHz": {"HSE06": 106, "DD-PBE0": 92.1, "r²SCAN": 160, "PBEsol": 65.5, "PBEsol on the mesh": 66.9}, "core's_part_of_a_in_HSE06_MHz": -72.6, "axial_b_MHz": {"HSE06": 59.9, "DD-PBE0": 57.5, "r²SCAN": 63.7, "PBEsol": 48.8, "PBEsol on the mesh": 50.1}, "principal_values_in_HSE06_MHz": [226, 46.4, 46.3], "axis_of_b_in_HSE06": "0.00 0.94 0.34"}, {"nucleus": "³³S", "count": 1, "role": "the defect's own", "place_Å": "0.00 -1.15 -0.41", "from_the_nearest_atom_with_the_most_spin_Å": 2.45, "neighbours": "3 Si at 2.13 to 2.15 Å", "spin_on_each_atom": {"HSE06": 0.042, "DD-PBE0": 0.042, "r²SCAN": 0.042, "PBEsol": 0.04, "PBEsol on the mesh": 0.044}, "spin_in_its_sphere_in_HSE06": {"s": 0.008, "p": 0.01, "d": 0.006}, "isotropic_a_MHz": {"HSE06": 45.6, "DD-PBE0": 44.9, "r²SCAN": 47.5, "PBEsol": 44.0, "PBEsol on the mesh": 40.1}, "axial_b_MHz": {"HSE06": 1.76, "DD-PBE0": 1.77, "r²SCAN": 1.69, "PBEsol": 1.75, "PBEsol on the mesh": 2.16}, "principal_values_in_HSE06_MHz": [49.1, 43.9, 43.7], "axis_of_b_in_HSE06": "0.00 0.76 0.65", "quadrupole_coupling_eQVzz/h_MHz": {"HSE06": 15.2, "DD-PBE0": 14.9, "r²SCAN": 15.1, "PBEsol": 13.8, "PBEsol on the mesh": 13.4}, "η_in_HSE06": 0.13}, {"nucleus": "²⁹Si", "count": 2, "place_Å": "-1.51 3.27 0.23", "from_the_nearest_atom_with_the_most_spin_Å": 2.61, "neighbours": "4 C at 1.87 to 1.89 Å", "spin_on_each_atom": {"HSE06": 0.034, "DD-PBE0": 0.035, "r²SCAN": 0.032, "PBEsol": 0.036, "PBEsol on the mesh": 0.033}, "spin_in_its_sphere_in_HSE06": {"s": 0.006, "p": 0.006, "d": 0.007}, "isotropic_a_MHz": {"HSE06": -53.7, "DD-PBE0": -52.8, "r²SCAN": -56.0, "PBEsol": -50.3, "PBEsol on the mesh": -46.0}, "axial_b_MHz": {"HSE06": -2.75, "DD-PBE0": -2.68, "r²SCAN": -2.9, "PBEsol": -2.4, "PBEsol on the mesh": -2.2}, "principal_values_in_HSE06_MHz": [-59.2, -51.5, -50.3], "axis_of_b_in_HSE06": "0.41 0.79 0.45"}, {"nucleus": "²⁹Si", "count": 1, "place_Å": "0.00 2.41 2.72", "from_the_nearest_atom_with_the_most_spin_Å": 2.63, "neighbours": "4 C at 1.87 to 1.90 Å", "spin_on_each_atom": {"HSE06": 0.029, "DD-PBE0": 0.03, "r²SCAN": 0.027, "PBEsol": 0.03, "PBEsol on the mesh": 0.031}, "spin_in_its_sphere_in_HSE06": {"s": 0.004, "p": 0.004, "d": 0.007}, "isotropic_a_MHz": {"HSE06": -35.6, "DD-PBE0": -33.7, "r²SCAN": -37.1, "PBEsol": -28.4, "PBEsol on the mesh": -33.2}, "axial_b_MHz": {"HSE06": -2.15, "DD-PBE0": -2.05, "r²SCAN": -2.28, "PBEsol": -1.7, "PBEsol on the mesh": -1.74}, "principal_values_in_HSE06_MHz": [-39.9, -33.9, -32.9], "axis_of_b_in_HSE06": "0.00 0.99 -0.15"}, {"nucleus": "²⁹Si", "count": 2, "place_Å": "-3.01 0.59 0.22", "from_the_nearest_atom_with_the_most_spin_Å": 3.06, "neighbours": "4 C at 1.87 to 1.95 Å", "spin_on_each_atom": {"HSE06": 0.016, "DD-PBE0": 0.016, "r²SCAN": 0.016, "PBEsol": 0.017, "PBEsol on the mesh": 0.016}, "spin_in_its_sphere_in_HSE06": {"s": 0.002, "p": 0.004, "d": 0.002}, "isotropic_a_MHz": {"HSE06": -19.1, "DD-PBE0": -19.6, "r²SCAN": -21.0, "PBEsol": -21.3, "PBEsol on the mesh": -18.5}, "axial_b_MHz": {"HSE06": -1.77, "DD-PBE0": -1.77, "r²SCAN": -1.88, "PBEsol": -1.7, "PBEsol on the mesh": -1.65}, "principal_values_in_HSE06_MHz": [-22.6, -17.7, -16.9], "axis_of_b_in_HSE06": "0.79 0.06 -0.61"}, {"nucleus": "¹³C", "count": 1, "place_Å": "-0.01 2.38 4.61", "from_the_nearest_atom_with_the_most_spin_Å": 4.38, "neighbours": "4 Si at 1.88 to 1.90 Å", "spin_on_each_atom": {"HSE06": 0.015, "DD-PBE0": 0.015, "r²SCAN": 0.015, "PBEsol": 0.016, "PBEsol on the mesh": 0.017}, "spin_in_its_sphere_in_HSE06": {"s": 0.003, "p": 0.008}, "isotropic_a_MHz": {"HSE06": 16.9, "DD-PBE0": 17.3, "r²SCAN": 17.9, "PBEsol": 18.7, "PBEsol on the mesh": 17.8}, "core's_part_of_a_in_HSE06_MHz": -1.17, "axial_b_MHz": {"HSE06": 1.49, "DD-PBE0": 1.51, "r²SCAN": 1.51, "PBEsol": 1.5, "PBEsol on the mesh": 1.64}, "principal_values_in_HSE06_MHz": [19.9, 15.4, 15.4], "axis_of_b_in_HSE06": "0.00 0.22 0.97"}, {"nucleus": "¹³C", "count": 2, "place_Å": "-1.35 1.47 -0.31", "from_the_nearest_atom_with_the_most_spin_Å": 1.56, "neighbours": "1 C at 1.56 Å and 3 Si at 1.89 to 1.96 Å", "spin_on_each_atom": {"HSE06": 0.013, "DD-PBE0": 0.016, "r²SCAN": 0.008, "PBEsol": 0.024, "PBEsol on the mesh": 0.024}, "spin_in_its_sphere_in_HSE06": {"s": -0.003, "p": -0.009}, "isotropic_a_MHz": {"HSE06": -16.3, "DD-PBE0": -14.0, "r²SCAN": -13.7, "PBEsol": -9.55, "PBEsol on the mesh": -8.71}, "core's_part_of_a_in_HSE06_MHz": 1.26, "axial_b_MHz": {"HSE06": 1.56, "DD-PBE0": 1.63, "r²SCAN": 1.4, "PBEsol": 1.86, "PBEsol on the mesh": 1.91}, "principal_values_in_HSE06_MHz": [-18.7, -17.0, -13.1], "axis_of_b_in_HSE06": "0.18 0.87 0.45"}, {"nucleus": "¹³C", "count": 2, "place_Å": "-3.06 4.12 -0.42", "from_the_nearest_atom_with_the_most_spin_Å": 4.34, "neighbours": "4 Si at 1.87 to 1.90 Å", "spin_on_each_atom": {"HSE06": 0.014, "DD-PBE0": 0.014, "r²SCAN": 0.014, "PBEsol": 0.015, "PBEsol on the mesh": 0.016}, "spin_in_its_sphere_in_HSE06": {"s": 0.003, "p": 0.006}, "isotropic_a_MHz": {"HSE06": 15.7, "DD-PBE0": 16.1, "r²SCAN": 16.4, "PBEsol": 17.2, "PBEsol on the mesh": 15.9}, "core's_part_of_a_in_HSE06_MHz": -0.96, "axial_b_MHz": {"HSE06": 1.33, "DD-PBE0": 1.34, "r²SCAN": 1.34, "PBEsol": 1.34, "PBEsol on the mesh": 1.53}, "principal_values_in_HSE06_MHz": [18.4, 14.4, 14.4], "axis_of_b_in_HSE06": "0.69 -0.63 0.35"}], "agreement_between_methods": {"about": "Each is against HSE06. The overlap is 1 − Σ|s − s′|/Σ(|s| + |s′|) over all atoms, and is 1 where their spins are the same. The counts and the mean are over the shells above that have a principal value of 5 MHz or more in HSE06, and the mean is of the changes' sizes, in the principal value whose axis lies nearest to that of HSE06's largest.", "DD-PBE0": {"overlap_of_the_atoms'_spins": 0.97, "shells_with_the_same_sign_of_a": "8 of 8", "same_strongest_shell": true, "mean_change_in_the_largest_principal_value_percent": 4}, "r²SCAN": {"overlap_of_the_atoms'_spins": 0.98, "shells_with_the_same_sign_of_a": "8 of 8", "same_strongest_shell": true, "mean_change_in_the_largest_principal_value_percent": 9}, "PBEsol": {"overlap_of_the_atoms'_spins": 0.89, "shells_with_the_same_sign_of_a": "8 of 8", "same_strongest_shell": true, "mean_change_in_the_largest_principal_value_percent": 15}}, "host_crystal": {"space_group": "P6_3mc", "primitive_cell_Å": ["3.0779 0.0000 0.0000", "-1.5390 2.6655 0.0000", "0.0000 0.0000 10.0772"], "supercell_matrix": [[0, 4, 0], [2, -1, -1], [-5, -2, 0]], "nearest_image_Å": 12.3}, "run_times": ["a rough start in PBEsol or PBEsol+U, an HSE06 relaxation, and the couplings in HSE06 and then in the three other methods, and in PBEsol on a mesh, in VASP (160 atoms): 3,757 s on 16 vCPUs (AMD EPYC)."]}